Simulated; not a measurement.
{"material": "A free film of monoclinic (P2₁/c) HfO2 with (010) faces, 6 layers of cations thick, at its crystal's own lattice, with 3 × (H2O taken up) on each face of the cell", "series": ["A free film of HfO2 with faces that come from the fluorite cube's {100}, 6 layers of cations thick, at its crystal's own lattice, with 3 × (H2O taken up) on each face of the cell. What changes is the phase and its face.", "A free film of monoclinic (P2₁/c) HfO2 with (010) faces, 6 layers of cations thick, at its crystal's own lattice, with both faces ended alike. What changes is the ending.", "A free film of monoclinic (P2₁/c) HfO2 with (010) faces, 6 layers of cations thick, at its crystal's own lattice, with n × (H2O taken up) on each face of the cell. What changes is the number n.", "A free film of a compound in the phase monoclinic (P2₁/c) with (010) faces, 6 layers of cations thick, at its crystal's own lattice, with 3 × (H2O taken up) on each face of the cell. What changes is the compound."], "method": "Plane-wave PAW DFT in VASP 6.6.1, with static nuclei and a 600 eV cutoff, on a neutral periodic film of Hf12O30H12 with 14 Å of vacuum and a dipole correction. It was cut from the crystal's r²SCAN+rVV10 structure (indexed on a cell of 5.087, 5.183 and 5.249 Å at 90.0°, 99.3° and 90.0°), with a face of 5.087 × 5.249 Å at 80.7°. Energies are on a 2×2 k-mesh that is shifted off Γ. Levels are on a 2×2 one with Γ, which can miss a band's edge, and so are HSE06's energies, as differences from r²SCAN+rVV10's. One-shot HSE06 is HSE06's energy and levels on r²SCAN+rVV10's orbitals, without self-consistency. There is no vibrational energy, substrate or electrode. The learned potential PET-MAD, with an electrostatic term of ours, relaxed 633 arrangements of a face on 1 cut of the crystal, with the inside held, and then 48 whole films. With its steps, r²SCAN+rVV10 relaxed 3 structures, and this is the lowest that keeps the phase. The others ended +0.00 and +0.05 eV from it. No larger cell was searched, and no other phase unless the film fell into it. Every atom was free, with no symmetry. The other functionals' values are single points on that structure and on its crystal's. By our own marks, a film keeps its phase if at most a twentieth of its middle layers' bonds break, as few are new, and as vectors they lie within 0.42 Å of the crystal's on average. A bond that moves by over 1.2 Å counts as broken.", "known_errors": ["r²SCAN+rVV10's adsorption energies of water, with no vibrations, against 10 heats measured on oxides' powders: 39% off on average (our mark is 25%), and 10 are too large in size; the changes between them are 59% off (mark 50%), and 26 of 33 go the right way. This missed our marks.", "r²SCAN+rVV10's adsorption energies of water and ammonia, with no vibrations, against 6 from thermal desorption off single faces of TiO2 and MgO: 24% off on average (our mark is 25%), and 5 are too large in size; the changes between them are 40% off (mark 50%), and 6 of 6 go the right way. This met our marks.", "r²SCAN+rVV10's surface energies with water, against 7 measured on powders: 62% off on average (our mark is 25%), and 0 are too large in size; the changes between them are 92% off (mark 50%), and 13 of 17 go the right way. This missed our marks.", "The crystals' ionisation energies in HSE06, one-shot or self-consistent, against 9 from photoemission on oxides and GaN: 7% off on average (our mark is 10%), and 3 are too large in size; the changes between them are 71% off (mark 50%), and 24 of 27 go the right way. This missed our marks.", "A search with twice the effort, from another seed, found a lower form, by over 0.02 J/m², in 3 of 34 films with an ending or moved ions that keep their phase. The largest gain was 0.09 J/m², or 8% of their mean surface energy.", "The records give the forms so found, but a film with no such start may have missed as much.", "With hydrogen on the faces, the levels depend on which of several nearly tied arrangements is lowest. In 33 of our first 94 watered films with several forms, those within 0.1 eV of each other differed by over 0.5 eV in the vacuum's step, and by up to 1.9 eV, or 30% of an ionisation energy.", "In PBEsol, Quantum ESPRESSO's energies for each area differ from VASP's by 1.1% on average, in 82 of our bare films.", "On average over the 348 of our bare HfO2 films that had both, one-shot HSE06 differs from self-consistent HSE06 by 0.3% in the energy for each area, +0.05 eV (+0.6%) in the ionisation energy and +0.13 eV (+2.5%) in the gap.", "Another code, our DFT code, with its own PAW files, puts the polar, antipolar and tetragonal crystals' r²SCAN+rVV10 energies over the monoclinic's within 2.1 meV per cation of VASP's, and within 3.5%."], "doubts": ["Some of these results are doubtful; see the notes after them."], "thickness_at_the_crystal's_density_nm": 1.55, "r²SCAN+rVV10_phase": "Of the 42 bonds that its middle has as cut, it has broken 0, and it has made 0 new. As vectors they lie 0.01 Å from the crystal's. The coordination there is 6.8. So it keeps its phase.", "energies": {"about": "The film's energy over that of its crystal and the gases, for the area of its two faces, so it's their mean. The cell takes up 6 H2O, as free molecules at 0 K.", "surface_energy_J_per_m2": {"r²SCAN+rVV10": -0.618, "r²SCAN": -0.596, "PBEsol": -0.644, "LDA": -1.125, "one-shot HSE06": -0.41, "HSE06": -0.418}, "the_compound's_usual_phase": "monoclinic (P2₁/c)", "the_film's_energy_over_that_phase's_crystal_and_the_gases_meV_per_cation": {"r²SCAN+rVV10": -169.3, "r²SCAN": -163.5, "PBEsol": -176.6, "LDA": -308.3, "one-shot HSE06": -112.3, "HSE06": -114.6}, "coverage": "11.39 × (H2O taken up) per nm²", "energy_of_the_change_from_the_bare_film_eV": {"for": "each (H2O taken up)", "r²SCAN+rVV10": -1.323, "r²SCAN": -1.184, "PBEsol": -1.163, "LDA": -1.566, "one-shot HSE06": -1.01, "HSE06": -1.014, "methods_agree_on_the_sign": "yes"}}, "r²SCAN+rVV10_stress": {"about": "The film's stress beyond its crystal's, as the mean of its two faces. It's positive where a face would shrink, and x is along the cell's first axis.", "surface_stress_N_per_m": {"xx": -1.19, "yy": -1.2, "xy": -0.6}}, "levels_eV": {"the_top's_vacuum_over_the_bottom's": {"r²SCAN+rVV10": 0.02, "r²SCAN": 0.02, "PBEsol": 0.02, "LDA": 0.02, "HSE06": 0.02}, "about_the_edges": "Against the vacuum beside each face. The film's own edges are its last filled and first empty levels, wherever in the film they lie. The crystal's edges are those of the bulk, placed by the mean potential at the middle layers' cations, so they leave out surface states and confinement.", "the_film's_own_edges": {"r²SCAN+rVV10": {"top": {"ionisation_energy": 5.8, "electron_affinity": 1.08}, "bottom": {"ionisation_energy": 5.78, "electron_affinity": 1.06}, "gap": 4.72}, "one-shot HSE06": {"top": {"ionisation_energy": 6.54, "electron_affinity": 0.68}, "bottom": {"ionisation_energy": 6.52, "electron_affinity": 0.66}, "gap": 5.86}, "HSE06": {"top": {"ionisation_energy": 6.55, "electron_affinity": 0.79}, "bottom": {"ionisation_energy": 6.53, "electron_affinity": 0.77}, "gap": 5.76}}, "the_crystal's_edges": {"r²SCAN+rVV10": {"top": {"ionisation_energy": 5.72, "electron_affinity": 1.17}, "bottom": {"ionisation_energy": 5.7, "electron_affinity": 1.14}, "gap": 4.55}, "one-shot HSE06": {"top": {"ionisation_energy": 6.46, "electron_affinity": 0.7}, "bottom": {"ionisation_energy": 6.43, "electron_affinity": 0.68}, "gap": 5.75}, "HSE06": {"top": {"ionisation_energy": 6.47, "electron_affinity": 0.81}, "bottom": {"ionisation_energy": 6.45, "electron_affinity": 0.79}, "gap": 5.66}}, "change_in_the_crystal's_ionisation_energy_from_the_bare_film_as_the_faces'_mean": {"r²SCAN+rVV10": -2.56, "one-shot HSE06": -2.55, "HSE06": -2.56, "methods_agree_on_the_sign": "yes"}}, "r²SCAN+rVV10_structure": {"about": "Coordinations are Hoppe's effective ones, with their weighted bond lengths. An anion's charge is Bader's, with its hydrogens'. A face's anions are those down to 1.2 Å under its outer layer of cations.", "space_group_within_0.05_A": "Pc", "its_cut_leaves_two_like_faces": true, "the_crystal": {"coordination": 6.8, "bond_A": 2.125, "bader_charge_e": 2.65, "anions": ["4 O on 3 cations at 2.08 Å, -1.30 e", "4 O on 4 cations at 2.19 Å, -1.35 e"]}, "layers_of_cations_from_the_top": {"coordination": [6.8, 6.8, 6.8, 6.8, 6.8, 6.8], "bond_A": [2.12, 2.127, 2.126, 2.126, 2.127, 2.12], "bader_charge_e": [2.67, 2.65, 2.65, 2.65, 2.65, 2.67]}, "spacings_between_them_A": [2.597, 2.593, 2.592, 2.593, 2.597], "their_changes_from_the_crystal's_percent": [0.2, 0.1, 0.0, 0.1, 0.2], "each_face's_anions_and_any_foreign_ones_inside": {"top": ["1 O on 3 cations at 2.09 Å, -1.31 e", "1 OH on 1 cation at 2.05 Å, -0.67 e", "3 OH on 2 cations at 2.13 Å, -0.67 e", "1 OH2 on 0 cations, -0.01 e"], "bottom": ["1 O on 3 cations at 2.09 Å, -1.31 e", "1 OH on 1 cation at 2.05 Å, -0.68 e", "3 OH on 2 cations at 2.13 Å, -0.67 e", "1 OH2 on 0 cations, -0.01 e"]}, "cell_A": [[5.087, 0.0, 0.0], [0.849, 5.18, 0.0], [0.0, 0.0, 35.3]], "fractional_positions": {"H": "0.2906 0.2577 0.8020; 0.2437 0.4605 0.7692; 0.4986 0.0921 0.7423; 0.6103 0.4811 0.7419; 0.9056 0.7472 0.7364; 0.1043 0.3210 0.7205; 0.1041 0.8211 0.2799; 0.9056 0.2470 0.2640; 0.6104 0.9813 0.2585; 0.4989 0.5922 0.2581; 0.2446 0.9615 0.2312; 0.2939 0.7619 0.1980", "O": "0.3786 0.3277 0.7814; 0.0880 0.6557 0.7355; 0.5719 0.9823 0.7212; 0.5786 0.4927 0.7151; 0.0698 0.1661 0.7072; 0.9339 0.8389 0.6615; 0.4483 0.5224 0.6484; 0.4490 0.0190 0.6456; 0.9292 0.3392 0.6327; 0.0799 0.6693 0.5872; 0.5600 0.9861 0.5751; 0.5591 0.4866 0.5723; 0.0814 0.1692 0.5597; 0.9310 0.8405 0.5139; 0.4524 0.5230 0.5015; 0.4524 0.0230 0.4989; 0.9310 0.3405 0.4865; 0.0814 0.6693 0.4407; 0.5591 0.9866 0.4280; 0.5600 0.4862 0.4253; 0.0799 0.1694 0.4131; 0.9293 0.8393 0.3677; 0.4490 0.5192 0.3548; 0.4483 0.0225 0.3520; 0.9340 0.3390 0.3389; 0.0697 0.6661 0.2931; 0.5786 0.9929 0.2854; 0.5720 0.4824 0.2792; 0.0880 0.1557 0.2649; 0.3801 0.8293 0.2190", "Hf": "0.2893 0.7962 0.6918; 0.7199 0.2084 0.6761; 0.7300 0.7112 0.6167; 0.2818 0.2972 0.6040; 0.2833 0.7968 0.5430; 0.7288 0.2124 0.5308; 0.7288 0.7125 0.4696; 0.2833 0.2969 0.4574; 0.2818 0.7973 0.3964; 0.7300 0.2113 0.3836; 0.7199 0.7086 0.3243; 0.2893 0.2964 0.3086"}}, "notes_on_the_results": {"doubts": ["Some of its molecules are on no cation, and can turn at little cost, so its levels and the vacuum's step are those of just one of many nearly tied arrangements."]}, "run_times": ["a crystal's r²SCAN+rVV10 relaxation in VASP, with steps from PET-MAD (12 atoms): 473 s on 16 vCPUs (AMD EPYC).", "a search of the faces with the learned potential PET-MAD, 5 runs (36 to 54 atoms): 112 to 457 s each on 16 vCPUs (AMD EPYC, Intel Xeon).", "a film's r²SCAN+rVV10 relaxation in VASP, with steps from PET-MAD, 5 runs (36 to 54 atoms): 463 to 2,195 s each on 16 vCPUs (AMD EPYC, Intel Xeon).", "relaxations with the learned potential PET-MAD, 3 runs (36 to 54 atoms): 22 to 32 s each on 8 vCPUs (AMD EPYC, Intel Xeon).", "a film's single points in VASP, in r²SCAN+rVV10, r²SCAN, PBEsol and the LDA, with Bader's charges by critic2, 2 runs (36 to 54 atoms): 526 to 909 s each on 16 vCPUs (AMD EPYC, Intel Xeon).", "a film's one-shot HSE06 single point in VASP, after one in r²SCAN+rVV10, 2 runs (36 to 54 atoms): 325 to 453 s each on 16 vCPUs (AMD EPYC, Intel Xeon).", "a film's HSE06 single point in VASP, after one in r²SCAN+rVV10, 2 runs (36 to 54 atoms): 2,075 to 2,350 s each on 32 vCPUs (AMD EPYC, Intel Xeon).", "a crystal's single points in VASP, in r²SCAN+rVV10, r²SCAN, PBEsol and the LDA, with Bader's charges by critic2 (12 atoms): 205 s on 8 vCPUs (AMD EPYC).", "a crystal's one-shot HSE06 single point in VASP, after one in r²SCAN+rVV10, 2 runs (12 atoms): 109 to 135 s each on 8 vCPUs (AMD EPYC).", "a crystal's HSE06 single point in VASP, after one in r²SCAN+rVV10 (12 atoms): 406 s on 16 vCPUs (Intel Xeon).", "a crystal's single points in VASP, in r²SCAN+rVV10, r²SCAN, PBEsol and the LDA, with Bader's charges by critic2 (12 atoms): 176 s on 16 vCPUs (AMD EPYC).", "a crystal's HSE06 single point in VASP, after one in r²SCAN+rVV10 (12 atoms): 583 s on 32 vCPUs (AMD EPYC).", "a molecule's r²SCAN+rVV10 relaxation in VASP, and its single points in the other functionals (3 atoms): 457 s on 16 vCPUs (AMD EPYC)."]}